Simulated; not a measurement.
{"formula": "BaSbO2Cl", "space_group": "Cmcm", "property": "Mössbauer parameters", "of": {"nucleus": "121Sb"}, "method": {"name": "r²SCAN", "program": "dft", "known_error": "In our tests its isomer shifts missed 16 measured ones by 0.5 mm/s on average, and its quadrupole couplings missed 83 measured ones of various elements, three of them Sb's, by 10% in the median."}, "notes": ["The parameters are for atoms at rest. Velocities are for the γ ray of 37.13 keV. The coupling is eQVzz, for the ground level's tabulated quadrupole moment Q of −543 mb (Stone, IAEA, INDC(NDS)-0833, 2021).", "The isomer shift is against InSb, from the density at the nucleus by a straight line that is fitted to the measured shifts of 16 sites. In our tests that line put InSb itself at +0.47 mm/s, and not at zero. How well it ranks similar crystals hasn't been tested.", "Spin–orbit coupling is left out, which can move the gradients at and beside Sb. In our tests it moved some heavy elements' by next to nothing, and Bi's in Bi₂Se₃ by over half.", "The remaining notes are on the crystal's structure and ground state.", "The gap in r²SCAN is typically 20 to 30% too narrow, by our tests."], "structure": {"cell": {"a": 5.88, "b": 12.924, "c": 5.544}, "sites": [["Ba", "4c", 0, 0.1278, 0.25], ["Sb", "4c", 0, 0.4311, 0.25], ["O", "8e", 0.2837, 0, 0], ["Cl", "4c", 0, 0.7518, 0.25]], "relaxed_in": "r²SCAN", "starting_structure": "a measured one from the Crystallography Open Database"}, "values": {"sites": {"Sb": {"isomer_shift_mm_per_s": -2.45, "quadrupole_coupling_mm_per_s": 13.23, "Vzz_1e21_V_per_m2": -30.2, "asymmetry": 0.27, "Vzz_axis": "along b"}}}, "ground_state": {"method": "r²SCAN", "program": "dft", "energy_above_hull_meV_per_atom": 0, "magnetic_order": "none"}, "notes_on_the_results": {"notes": ["By Löwdin's projections, Sb's valence shell holds 1.58 s and 1.97 p electrons, of which the p orbital along the axis of Vzz holds 0.90 electrons, and the two across it 0.54 each on average. These counts move charge from anions to cations, so they compare only between sites with like neighbours, and to about 0.03 electron. In our tests such counts followed large changes of a gradient, but not always those of about 10%. In a few test crystals an s electron was worth about −19 mm/s of shift, and a p electron +1."]}, "run_times": {"this_property": ["r²SCAN single point with electric field gradients (10 atoms, 200 k-points): 17 s on 4 vCPUs (AMD EPYC).", "r²SCAN single point (10 atoms, 200 k-points): 12 s on 4 vCPUs (AMD EPYC).", "Together these used 1.9 vCPU-minutes."]}}